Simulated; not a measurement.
{"step": "AlH(CH3)2Cl* → AlH(CH3)Cl* + CH3*", "face": "Ni₂Al₃(10-11)", "about": "Part of a network of reactions for the thermal atomic layer deposition of Ni2Al3 on itself. The slab was cut from the crystal at rev-vdW-DF2's lattice (a = 4.023, c = 4.895 Å), and is 8.5 Å thick, with its lowest 56% of atoms held and Al outermost. In rev-vdW-DF2 it had the lowest surface energy of 27 endings of 9 low-index faces that aren't polar, each in its smallest cell, at chemical potentials midway between those of the film's equilibria with its two neighbouring solids. In rev-vdW-DF2's tests of this slab with Cl, CO and an adatom, a finer k-mesh than the energies' moved an energy of adsorption by up to 0.01 eV (0.9%), a wider cell (where the site was the same) by 0.01 eV (0.9%), and more held layers by 0.04 eV (2.9%), where the percentages are of those energies' mean size.", "method": "Plane-wave PAW DFT in our DFT code. rev-vdW-DF2 made the structures and vibrations, from starts that learned potentials proposed, and r²SCAN+rVV10, optB88-vdW and RPBE are single points on those structures. optB88-vdW is close kin to rev-vdW-DF2, so their agreement shows little, and RPBE has no dispersion, so it binds large fragments too weakly. A star marks what is adsorbed. Each fragment is alone in its cell on a clean face, where a film that grows is crowded and rough. Energies are electronic, with no zero-point energy unless they say so. The slab is Al60Ni30, with its lowest 50 atoms held, in a cell of 1.21 nm² by 27.5 Å, with a dipole correction. Its k-mesh is 2×2 shifted for structures and 3×3 for energies, which are extrapolated from a Gaussian smearing of 0.2 eV. Each energy had a search for lower electronic states. rev-vdW-DF2's also tested for a magnet, and the other methods have spin only where it found one. Wavenumbers are with the slab held still, so by the reduced mass the stretch of a bond to one of its atoms is too low, by up to about half where that atom is much the lighter. Reactants and products are each at their lowest found, and apart, from runs that aren't among those timed here. Atoms count as bonded within 1.22 times the sum of their covalent radii plus 0.1 Å, and hollows of different stacking aren't told apart.", "search": "The learned potential PET-MAD began 18 scans and 40 guesses with the bonds half made, and refined the lowest, which it also tried at 24 other places. Another learned potential climbed from 32 copies of the lowest tops. DFT tried 2 of the lowest paths, and a lower one may exist. Moves between sites and conformers are taken to be faster than the step. One calculator jumped between all these structures, which is the likely cause of any warning on its trajectory's energy.", "known_errors": ["Against 15 barriers of small molecules on Ru, Rh, Ir and NiAl, derived from measurements (three are those of functionals that match molecular beams, one of them RPBE), the mean absolute error was 0.41 eV (46% of the mean size) in rev-vdW-DF2, 0.50 (55%) in r²SCAN+rVV10, 0.35 (39%) in optB88-vdW and 0.16 (18%) in RPBE. On average rev-vdW-DF2 put the 7 from the gas 0.56 eV (77%) too low, the 5 splittings on the surface 0.29 eV (31%) too low and the 3 recombinations 0.28 eV (22%) too high. In rev-vdW-DF2, 29 differences between them of over 0.2 eV (0.87 on average) were 58% off, and 86% had the right sign. So rev-vdW-DF2 missed our pass mark (0.2 eV and 25%, with differences under 50% off and 85% right in sign). RPBE met it. Trends between faces are barely tested. No measured case had a halogen, a precursor or a large ligand, or was on Mo or a silicide.", "In all 26 whole reactions that were checked against tabulated enthalpies (of metal halides, carbonyls and RuO₄), all four methods put the way from the gaseous precursor to the film too far uphill, by a mean 1.6 to 1.9 eV a molecule (47% to 57% of the mean size). Their spread doesn't show this error, and how it's shared among the steps is unknown.", "A random 162 steps were searched again on PET-MAD alone, about three times as hard and from another seed. In rev-vdW-DF2 its top was over 0.1 eV lower (about 14% of a typical barrier) in 24, and that much higher in 11. Only 10 of the lower ones were converged saddles that lead to the products, and those were at most 0.5 eV lower.", "As a test of the program alone, VASP made r²SCAN+rVV10 single points on the same structures for 1099 steps of smaller fragments without spin. Its barriers differed from our DFT code's by a mean 0.004 eV (0.6% of their mean size), and by at most 0.03."], "outcome": "The top is a saddle that was converged on DFT's forces, with a negative curvature along its mode. DFT relaxations from its two sides gave the structures before and after it. Those could stop at 0.05 eV/Å, so either may be a shelf and no true minimum.", "top_above_the_reactants_eV": {"rev-vdW-DF2": 0.29, "r²SCAN+rVV10": 0.27, "optB88-vdW": 0.38, "RPBE": 0.45, "range": "0.18 eV, 52% of their mean size (0.11 eV without RPBE)"}, "reaction_energy_eV": {"rev-vdW-DF2": -0.55, "r²SCAN+rVV10": -0.52, "optB88-vdW": -0.53, "RPBE": -0.55, "range": "0.03 eV, 6% of their mean size (0.03 eV without RPBE)", "signs": "agree"}, "rates": {"about": "By transition-state theory, at kT/h over the highest in free energy of the top and the two sides, with no tunnelling, diffusion or count of equivalent paths. Where two fragments meet, a constant is per site, and is to be multiplied by both coverages. The adsorbate's atoms vibrate harmonically on a rigid slab, with imaginary modes and those under 50 cm⁻¹ raised to that, which understates the entropy of what is loosely bound.", "°C": [200, 300, 400], "forward": {"rev-vdW-DF2_zero_point_change_to_the_top_eV": -0.01, "rev-vdW-DF2_prefactor_over_the_top_at_300_°C_per_s": "5.5e+11", "log10_rate_constant_per_s": {"rev-vdW-DF2": [8.7, 9.2, 9.6], "r²SCAN+rVV10": [9.0, 9.4, 9.8], "optB88-vdW": [7.8, 8.5, 9.0], "RPBE": [7.1, 7.9, 8.4], "range": [1.9, 1.5, 1.4], "range_without_RPBE": [1.2, 0.9, 0.8]}}, "backward": {"rev-vdW-DF2_zero_point_change_to_the_top_eV": 0.01, "rev-vdW-DF2_prefactor_over_the_top_at_300_°C_per_s": "1.2e+12", "log10_rate_constant_per_s": {"rev-vdW-DF2": [2.9, 4.5, 5.6], "r²SCAN+rVV10": [3.5, 5.0, 6.0], "optB88-vdW": [2.2, 3.9, 5.1], "RPBE": [1.3, 3.2, 4.5], "range": [2.2, 1.8, 1.5], "range_without_RPBE": [1.3, 1.1, 0.9]}}}, "in_rev-vdW-DF2": {"apart": {"AlH(CH3)2Cl*": "Cl to 1 Al; H to 1 Al", "AlH(CH3)Cl*": "Al to 2 Al; Cl to 1 Al; H to 1 Al", "CH3*": "C to 1 Al"}, "along_the_path": {"before": {"eV_against_the_top_on_the_structures_mesh": -0.02, "parting_Al1–C2_Å": 2.22, "bonded": "Al to 4 Al; C to 1 Al; Cl to 1 Al; H to 1 Al"}, "top": {"eV_against_the_top_on_the_structures_mesh": 0.0, "parting_Al1–C2_Å": 2.56, "bonded": "Al to 2 Al; C to 1 Al; Cl to 1 Al; H to 1 Al"}, "after": {"eV_against_the_top_on_the_structures_mesh": -0.14, "parting_Al1–C2_Å": 3.66, "bonded": "Al to 2 Al; C to 1 Al; Cl to 1 Al; H to 1 Al"}}, "at_the_top": {"bonds_to_the_slab_Å": {"Al1–Al(s)": [2.63, 2.83], "C2–Al(s)": [2.07], "Cl10–Al(s)": [2.32], "H11–Al(s)": [1.7]}, "own_bonds_Å": {"Al1–C6": 1.97, "Al1–Cl10": 2.54, "Al1–H11": 1.83}, "bader_charge_e": -1.71, "bader_charges_e": {"Al1": 1.48, "C2": -0.74, "C6": -0.69, "Cl10": -0.88}, "work_function_eV": {"clean": 3.87, "with_it": 4.07}, "largest_move_of_a_slab_atom_Å": 0.45, "wavenumbers_cm-1": "84i 49 76 83 96 122 137 153 192 215 237 251 414 600 610 636 655 661 675 1006 1174 1240 1358 1397 1399 1411 1461 2870 2931 2936 2999 3008 3014", "structure_Å": "Al1 0.00 0.00 2.23; C2 -1.39 -2.15 2.36; H3 -2.46 -2.19 2.65; H4 -0.94 -1.56 3.19; H5 -0.94 -3.14 2.51; C6 0.61 0.34 4.07; H7 1.71 0.31 4.10; H8 0.29 1.34 4.39; H9 0.24 -0.38 4.81; Cl10 -2.39 0.83 2.39; H11 1.14 -1.35 1.75; Al(s) 0.50 1.39 0.06; Al(s) 1.34 -1.24 0.07; Al(s) -1.51 -2.06 0.29; Al(s) -2.18 0.87 0.08"}}, "run_times": ["a search for a fragment's poses with the learned potential PET-MAD (101 atoms): 933 s on 16 vCPUs (Intel Xeon).", "a search for a step's saddles with the learned potential PET-MAD (101 atoms): 2,678 s on 16 vCPUs (Intel Xeon).", "rev-vdW-DF2 search for a saddle and its ends in our DFT code, with the learned potential PET-MAD choosing the steps (101 atoms): 525 s on 16 vCPUs (AMD EPYC).", "rev-vdW-DF2 relaxation of a slab in our DFT code (90 atoms): 31 s on 16 vCPUs (AMD EPYC).", "rev-vdW-DF2 single point on a slab in our DFT code, with a search for lower electronic states, 3 runs (90 to 101 atoms): 22 to 587 s each on 16 vCPUs (AMD EPYC, Intel Xeon).", "r²SCAN+rVV10 single point on a slab in our DFT code, with a search for lower electronic states, 2 runs (90 to 101 atoms): 142 to 209 s each on 16 vCPUs (AMD EPYC, Intel Xeon).", "optB88-vdW single point on a slab in our DFT code, with a search for lower electronic states, 2 runs (90 to 101 atoms): 123 to 132 s each on 16 vCPUs (Intel Xeon).", "RPBE single point on a slab in our DFT code, with a search for lower electronic states, 2 runs (90 to 101 atoms): 48 to 205 s each on 16 vCPUs (AMD EPYC, Intel Xeon).", "searches for saddles and their ends with a learned potential, and not DFT (101 atoms): 21 s on one shared H100.", "rev-vdW-DF2 force constants of an adsorbate by finite differences in our DFT code, 2 runs (101 atoms): 992 to 1,075 s each on 16 vCPUs (Intel Xeon)."]}